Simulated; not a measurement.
{"formula": "NaTl3In2Br6", "space_group": "C2/m", "property": "effective masses", "method": {"name": "r²SCAN+rVV10 without spin–orbit coupling or phonons, as the bare bands' conductivity masses, averaged over each edge's carriers at 300 K", "program": "The DFT code and BoltzTraP2 26.3.1", "known_error": "In our tests against HSE06 with spin–orbit coupling, r²SCAN's mean masses were 8% off for the electrons of 12 semiconductors and 13% off for the holes of nine, which were mostly too light."}, "notes": ["A carrier's mass is the harmonic mean over directions.", "The distance to the next band is the least at one k-point, among the states within 0.1 eV of the edge.", "Spin–orbit coupling on its heavy atoms can change the masses markedly.", "Coordinates of k are in the reciprocal axes of the conventional cell.", "The remaining notes are on the crystal's structure and ground state.", "Without spin–orbit coupling, the gap in r²SCAN+rVV10 of a halide of Tl or Pb is typically about 10% too narrow.", "With spin–orbit coupling a gap in r²SCAN+rVV10 is usually too narrow, so it needn't be nearer the real one than the gap without."], "values": {"electron_mass_mₑ": 0.36, "electron_masses_by_direction_mₑ": {"along b": 0.31, "along [101]": 0.35, "along [10−1]": 0.43}, "electron_density_of_states_mass_mₑ": 0.59, "effective_density_of_conduction_states_at_300_K_per_cm3": 1.1e+19, "conduction_bottom_at": "zone-boundary point k = (0.5, 0.5, −0.5)", "distance_to_the_next_conduction_band_eV": 0.95, "hole_mass_mₑ": 0.89, "hole_masses_by_direction_mₑ": {"at 5° from [10−1]": 0.48, "at 4° from [101]": 1.2, "along b": 2.1}, "hole_density_of_states_mass_mₑ": 1.4, "effective_density_of_valence_states_at_300_K_per_cm3": 4.4e+19, "valence_top_at": "zone-boundary point k = (0, 1, 0)", "distance_to_the_next_valence_band_eV": 0.2}, "structure": {"cell": {"a": 8.092, "b": 13.352, "c": 7.868, "beta": 108.26}, "sites": [["Na", "2a", 0, 0, 0], ["Tl", "2d", 0, 0.5, 0.5], ["Tl", "4h", 0, 0.1773, 0.5], ["In", "4g", 0, 0.3382, 0], ["Br", "4i", 0.2204, 0, 0.7409], ["Br", "8j", 0.2254, 0.1556, 0.2236]], "relaxed_in": "r²SCAN+rVV10", "starting_structure": "a calculated one from the Alexandria database"}, "ground_state": {"method": "r²SCAN+rVV10", "program": "dft", "energy_above_hull_meV_per_atom": 47, "magnetic_order": "none"}, "run_times": {"this_property": ["r²SCAN+rVV10 single point with band energies, 6 runs (12 atoms, 3×3×3 k-mesh): from 8 s (bands at 46 k-points) to 71 s (bands at 320 k-points) on 16 vCPUs (Intel Xeon), summing to 2.8 min.", "BoltzTraP2, band interpolation and Boltzmann transport (12 atoms, 3 bands, 738 irreducible k-points): 21 s on 4 vCPUs (AMD EPYC).", "Together these used 46 vCPU-minutes."]}}